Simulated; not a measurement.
{"material": "amorphous SiO₂/largely crystalline HfO₂ with an oxide layer of 75% Ta and 25% Gd", "family": "dipole layers between amorphous silica and largely crystalline hafnia", "design": {"dopant": "Gd", "codopant": "Ta", "share": 75}, "added_cations_1e14_per_cm2": {"Gd": 1.81, "Ta": 5.44}, "method": "Learned potentials made this structure. NEP89 quenched the two films, and PET-MAD relaxed them, and then, with every mass set to 25 u, melted the middle of the stack at 5000 K, held it at 3200 K for 4.5 ps, cooled it to 1400 K in 9 ps and then to 100 K, and relaxed it. r²SCAN in VASP at 420 eV (PAW, Γ point, dipole correction) then relaxed it for up to 12 steps, towards 0.12 eV/Å. Atoms tagged 0 stayed where the potentials put them, and those tagged 2 moved as one body. A threshold shift is the vacuum step of a blank, which is the same stack with a layer of HfO₂, less this stack's. The learned potential is poor for open 4f shells, so it melted Y in place of Gd, and only the DFT relaxation tells the two apart. There Gd is trivalent, with its 4f electrons held in the core, so their levels are left out of the gap. Our DFT code has no PAW file of Eu, Gd or Yb with 4f in the core, so VASP calculated these cells. The undoped ones are our DFT code's.", "check_against_measurements": "This method missed its check: for six elements, differences between mean shifts were 0.32 V off, where 0.25 was allowed and predicting no change gives 0.44. That supports a large change's direction, and not its size. The other quantities are unchecked. Measured with Gd alone, in other stacks: about −0.35 V from a cap of unknown dose, though +0.11 V without the gate's silicon overlayer (Caraveo-Frescas et al., Applied Physics Letters, 2012).", "limits": "There is no silicon channel, gate metal or fixed charge, and the layer was put at the interface by hand. The potentials have no explicit long-range electrostatics. PET-MAD's energies favour large dipoles more than r²SCAN's do, so it probably exaggerates differences between layers. The slab's free faces can set its gap. The melt's height is fixed by an assumed volume for each oxide, which the added thickness mostly repeats.", "note": "This is one small glass. Its step scatters from glass to glass by 0.6 to 1.2 V, depending on the layer, so only the mean of many is a prediction. A state's shares are of its weight inside VASP's PAW spheres, and another division would give other shares.", "zero_of_the_shifts": "The blank only adds HfO₂ to HfO₂, which should shift nothing, yet its vacuum step lies 0.26 ± 0.05 V from that of the stack with no layer, for an unknown cause. So the zero of these shifts is unsure by about that much, and those from the blank were mostly more negative than the measured ones. This layer's mean shift is negative from the blank and positive from the stack with no layer, so the calculation doesn't show which way it moves a threshold.", "threshold_shift_of_all_cells_V": {"mean": -0.2, "standard_error": 0.069, "cells": 125, "mean_from_the_stack_with_no_layer": 0.067}, "r2SCAN": {"vacuum_step_hafnia_less_silica_eV": -0.457, "slab_gap_eV": 3.648, "highest_filled_state_shares": {"Si": 0.0, "O": 0.95, "Hf": 0.05, "Ta": 0.0, "Gd": 0.0}, "lowest_empty_state_shares": {"Si": 0.0, "O": 0.17, "Hf": 0.11, "Ta": 0.67, "Gd": 0.05}, "threshold_shift_V": -1.086, "largest_force_left_eV_per_angstrom": 0.297, "dopants": {"Gd": {"effective_coordination_number": 4.67, "oxygen_bond_angstrom": 2.25, "share_of_its_oxygens_on_Si": 0.3, "share_of_its_oxygens_on_Hf": 0.4}, "Ta": {"effective_coordination_number": 4.76, "oxygen_bond_angstrom": 1.92, "share_of_its_oxygens_on_Si": 0.15, "share_of_its_oxygens_on_Hf": 0.7}}, "Si_O_Si_bridges": 45, "oxygens_on_one_Si": 6, "O_O_bonds": 0}, "structure_from_the_learned_potentials": {"cell_angstrom": [10.5, 10.5, 30.0], "elements": "Si O Si Si Si O O O O Si O O Si O O O O O Si O O Si O O Si Si O Si O Si O O O O Si O O Si O Si O O O Si Si O Si Si Si O Si O O O Si O O O O O O O O Si O O O O O Si O O Hf O Hf O O O O O O Hf O O O Hf Hf O Hf O O Hf Hf Hf O O Hf O Hf O O Hf Hf Hf O Hf O O O Hf O O Hf Hf Hf O O O O O O Hf O O Hf O O O O O O O O O O Hf O O Hf Hf O O O O O O O O O O O Ta O O O Gd Ta Ta O O O O O Ta Ta O O Ta Gd O", "tags": "00001001110001000001110011011001110110111000011011000011100110111100100022121212221221212222211121112112212222112212212112211122222111111211111111111111111111111111111111", "positions_angstrom": [[8.664, 9.329, 6.416], [10.185, 8.838, 6.355], [7.684, 6.596, 6.269], [7.259, 2.282, 8.695], [8.808, 9.03, 11.316], [2.057, 10.131, 6.337], [5.978, 1.662, 7.902], [2.478, 5.743, 11.411], [4.471, 7.428, 12.082], [2.735, 2.344, 9.29], [9.453, 3.037, 5.423], [3.985, 9.291, 7.813], [4.941, 5.082, 6.443], [10.038, 9.471, 10.328], [10.035, 4.465, 7.672], [1.264, 8.725, 8.401], [8.048, 9.364, 7.936], [1.68, 3.224, 8.469], [7.469, 8.053, 8.736], [3.606, 9.906, 12.791], [3.604, 7.27, 9.611], [1.988, 9.612, 12.588], [6.226, 5.941, 5.926], [8.746, 0.332, 5.806], [5.2, 4.329, 9.356], [3.869, 6.412, 10.963], [8.416, 2.32, 7.58], [8.51, 1.499, 11.418], [4.103, 3.17, 9.536], [5.539, 1.998, 6.356], [4.389, 0.881, 6.085], [9.192, 8.023, 12.524], [0.513, 7.123, 10.284], [7.773, 1.462, 9.96], [3.386, 0.126, 7.127], [2.176, 1.885, 10.731], [0.478, 4.643, 10.136], [2.026, 5.938, 6.29], [8.361, 10.453, 11.932], [4.765, 9.026, 11.963], [6.703, 3.723, 9.293], [6.88, 1.986, 5.433], [7.811, 8.13, 5.668], [4.512, 8.522, 9.114], [0.859, 4.606, 8.586], [10.087, 1.857, 11.192], [1.033, 1.861, 11.87], [1.22, 8.806, 6.78], [0.868, 5.825, 11.147], [5.032, 5.257, 10.729], [9.922, 4.499, 6.043], [8.8, 5.603, 5.647], [1.813, 5.718, 7.891], [5.887, 7.891, 8.595], [9.234, 6.52, 13.197], [1.272, 3.114, 12.881], [5.98, 9.579, 12.824], [4.932, 5.23, 8.046], [3.539, 5.602, 5.824], [1.984, 9.138, 11.022], [1.21, 0.509, 12.775], [0.9, 5.006, 5.526], [4.787, 9.464, 10.407], [0.861, 8.646, 9.949], [7.794, 8.213, 10.314], [6.706, 0.416, 15.147], [4.967, 3.49, 6.132], [1.839, 7.519, 6.037], [1.514, 8.489, 13.621], [8.409, 1.913, 6.009], [7.998, 6.759, 7.884], [3.024, 1.074, 8.37], [6.269, 5.296, 23.052], [7.381, 3.546, 22.761], [4.82, 0.28, 20.373], [10.102, 0.044, 22.564], [5.234, 2.188, 13.167], [7.711, 1.797, 24.575], [5.445, 2.152, 16.998], [4.902, 1.794, 24.527], [10.101, 3.539, 22.559], [3.605, 0.044, 24.15], [5.817, 3.982, 18.735], [2.133, 0.043, 22.758], [7.382, 0.049, 22.762], [10.48, 0.074, 20.314], [1.017, 1.794, 23.04], [5.88, 5.317, 21.002], [1.019, 8.794, 23.043], [2.46, 8.795, 24.573], [2.46, 1.796, 24.566], [8.857, 3.544, 24.148], [1.019, 5.292, 23.041], [1.993, 5.317, 18.605], [0.835, 1.774, 21.008], [6.358, 10.395, 18.911], [6.27, 8.798, 23.05], [0.382, 3.915, 18.453], [7.173, 5.341, 19.472], [5.985, 7.12, 19.125], [4.853, 0.047, 22.567], [4.454, 6.99, 20.402], [10.287, 7.144, 20.443], [8.856, 0.046, 24.15], [7.713, 5.295, 24.577], [5.788, 0.025, 16.921], [10.154, 1.795, 24.52], [4.903, 5.295, 24.526], [2.131, 7.044, 22.759], [6.266, 1.797, 23.05], [1.572, 6.056, 16.573], [2.21, 8.802, 16.238], [3.605, 7.043, 24.151], [3.603, 3.544, 24.15], [10.258, 3.402, 20.335], [10.1, 7.043, 22.56], [4.903, 8.794, 24.523], [0.349, 6.795, 18.605], [2.46, 5.294, 24.572], [7.642, 5.318, 17.45], [6.008, 1.876, 20.948], [8.859, 7.044, 24.151], [7.713, 8.8, 24.577], [3.567, 1.821, 20.267], [4.625, 3.46, 20.412], [0.71, 5.309, 20.778], [4.852, 7.044, 22.567], [10.155, 5.292, 24.516], [4.852, 3.544, 22.568], [2.132, 3.546, 22.755], [10.155, 8.789, 24.519], [2.018, 5.839, 14.097], [0.853, 8.767, 20.944], [6.126, 8.848, 20.977], [3.776, 8.954, 20.015], [3.385, 8.814, 17.942], [3.063, 3.694, 18.026], [7.381, 7.048, 22.767], [10.084, 2.418, 17.208], [3.377, 2.097, 16.925], [9.753, 1.666, 19.133], [8.179, 2.755, 16.756], [5.006, 8.734, 16.908], [0.992, 9.833, 18.601], [3.912, 0.346, 18.065], [10.427, 5.69, 12.42], [6.176, 4.249, 15.184], [1.458, 1.342, 16.701], [8.435, 6.968, 19.698], [7.809, 8.562, 17.552], [3.394, 5.156, 20.311], [6.627, 3.701, 16.86], [0.165, 3.628, 15.605], [4.129, 0.557, 15.432], [7.848, 5.768, 13.145], [9.148, 6.903, 17.11], [1.569, 4.046, 14.492], [7.281, 8.708, 19.353], [7.89, 2.585, 12.394], [9.9, 6.556, 14.725], [8.858, 9.42, 20.155], [3.018, 3.238, 15.239], [3.257, 6.924, 18.602], [1.258, 7.279, 15.192], [5.303, 0.565, 13.954], [9.572, 0.48, 16.666], [8.48, 4.115, 20.21], [0.633, 10.049, 16.812], [6.559, 4.047, 13.045], [10.322, 8.459, 16.085]]}, "structure_after_r2SCAN": {"cell_angstrom": [10.5, 10.5, 30.0], "elements": "Si O Si Si Si O O O O Si O O Si O O O O O Si O O Si O O Si Si O Si O Si O O O O Si O O Si O Si O O O Si Si O Si Si Si O Si O O O Si O O O O O O O O Si O O O O O Si O O Hf O Hf O O O O O O Hf O O O Hf Hf O Hf O O Hf Hf Hf O O Hf O Hf O O Hf Hf Hf O Hf O O O Hf O O Hf Hf Hf O O O O O O Hf O O Hf O O O O O O O O O O Hf O O Hf Hf O O O O O O O O O O O Ta O O O Gd Ta Ta O O O O O Ta Ta O O Ta Gd O", "tags": "00001001110001000001110011011001110110111000011011000011100110111100100022121212221221212222211121112112212222112212212112211122222111111211111111111111111111111111111111", "positions_angstrom": [[8.664, 9.329, 6.416], [10.185, 8.838, 6.355], [7.684, 6.596, 6.269], [7.259, 2.282, 8.695], [8.795, 9.073, 11.289], [2.057, 10.131, 6.337], [5.978, 1.662, 7.902], [2.52, 5.722, 11.452], [4.483, 7.47, 12.086], [2.743, 2.348, 9.287], [9.453, 3.037, 5.423], [3.985, 9.291, 7.813], [4.941, 5.082, 6.443], [9.991, 9.496, 10.252], [10.035, 4.465, 7.672], [1.264, 8.725, 8.401], [8.048, 9.364, 7.936], [1.68, 3.224, 8.469], [7.469, 8.053, 8.736], [3.609, 9.982, 12.751], [3.595, 7.28, 9.627], [1.988, 9.772, 12.532], [6.226, 5.941, 5.926], [8.746, 0.332, 5.806], [5.202, 4.337, 9.358], [3.884, 6.437, 10.986], [8.416, 2.32, 7.58], [8.507, 1.54, 11.42], [4.106, 3.182, 9.531], [5.539, 1.998, 6.356], [4.389, 0.881, 6.085], [9.205, 8.064, 12.472], [0.61, 7.206, 10.385], [7.773, 1.47, 9.956], [3.386, 0.126, 7.127], [2.171, 1.909, 10.716], [0.484, 4.728, 10.133], [2.026, 5.938, 6.29], [8.37, 10.49, 11.925], [4.787, 9.075, 11.984], [6.703, 3.728, 9.279], [6.88, 1.986, 5.433], [7.811, 8.13, 5.668], [4.512, 8.522, 9.114], [0.859, 4.606, 8.586], [10.083, 1.902, 11.187], [1.032, 1.984, 11.86], [1.22, 8.806, 6.78], [0.91, 5.865, 11.186], [5.049, 5.278, 10.725], [9.922, 4.499, 6.043], [8.8, 5.603, 5.647], [1.813, 5.718, 7.891], [5.887, 7.891, 8.595], [9.256, 6.602, 13.202], [1.278, 3.311, 12.75], [5.978, 9.626, 12.866], [4.932, 5.23, 8.046], [3.539, 5.602, 5.824], [1.967, 9.35, 10.952], [1.249, 0.676, 12.815], [0.9, 5.006, 5.526], [4.808, 9.466, 10.405], [0.859, 8.719, 9.952], [7.774, 8.23, 10.312], [6.63, 0.606, 15.115], [4.967, 3.49, 6.132], [1.839, 7.519, 6.037], [1.47, 8.64, 13.516], [8.409, 1.913, 6.009], [7.998, 6.759, 7.884], [3.024, 1.074, 8.37], [6.048, 5.801, 22.925], [7.16, 4.051, 22.634], [4.622, 0.763, 20.26], [9.882, 0.549, 22.437], [5.184, 2.278, 13.05], [7.491, 2.302, 24.448], [5.374, 2.48, 16.907], [4.682, 2.299, 24.4], [9.88, 4.044, 22.433], [3.384, 0.548, 24.024], [5.639, 4.402, 18.623], [1.912, 0.548, 22.632], [7.162, 0.554, 22.635], [10.302, 0.55, 20.208], [0.797, 2.298, 22.914], [5.673, 5.791, 20.876], [0.798, 9.299, 22.916], [2.24, 9.3, 24.446], [2.239, 2.301, 24.44], [8.636, 4.049, 24.022], [0.798, 5.797, 22.915], [1.819, 5.731, 18.547], [0.609, 2.269, 20.896], [6.193, 10.902, 18.877], [6.049, 9.303, 22.923], [0.233, 4.34, 18.372], [6.929, 5.823, 19.314], [5.764, 7.61, 19.082], [4.632, 0.552, 22.44], [4.215, 7.42, 20.33], [10.054, 7.658, 20.293], [8.636, 0.551, 24.023], [7.493, 5.8, 24.451], [5.687, 0.315, 16.882], [9.934, 2.3, 24.393], [4.683, 5.8, 24.399], [1.911, 7.549, 22.633], [6.046, 2.302, 22.924], [1.56, 6.482, 16.599], [2.06, 9.227, 16.154], [3.385, 7.548, 24.025], [3.382, 4.049, 24.024], [10.024, 3.897, 20.225], [9.879, 7.548, 22.433], [4.682, 9.298, 24.396], [0.112, 7.234, 18.484], [2.239, 5.798, 24.445], [7.328, 5.834, 17.283], [5.811, 2.362, 20.834], [8.638, 7.549, 24.024], [7.492, 9.305, 24.45], [3.373, 2.303, 20.184], [4.45, 3.915, 20.316], [0.475, 5.798, 20.658], [4.631, 7.549, 22.44], [9.934, 5.797, 24.39], [4.631, 4.049, 22.441], [1.911, 4.051, 22.628], [9.934, 9.294, 24.392], [1.999, 6.13, 14.152], [0.66, 9.247, 20.823], [5.972, 9.399, 20.892], [3.614, 9.424, 19.99], [3.133, 9.293, 17.951], [2.902, 4.112, 17.906], [7.16, 7.552, 22.64], [9.996, 2.844, 17.112], [3.298, 2.491, 16.881], [9.578, 2.107, 19.009], [8.126, 3.305, 16.679], [4.764, 9.102, 16.971], [0.791, 10.268, 18.472], [3.763, 0.774, 18.05], [10.489, 5.741, 12.487], [6.014, 4.506, 15.036], [1.386, 1.728, 16.634], [8.224, 7.441, 19.432], [7.462, 9.212, 17.423], [3.198, 5.576, 20.217], [6.477, 4.093, 16.749], [0.148, 3.953, 15.484], [4.055, 0.814, 15.385], [7.903, 5.803, 13.09], [8.843, 7.477, 17.008], [1.544, 4.316, 14.356], [7.068, 9.182, 19.309], [7.881, 2.622, 12.391], [9.841, 6.789, 14.732], [8.75, 9.786, 20.033], [2.984, 3.513, 15.129], [2.967, 7.427, 18.653], [1.17, 7.613, 15.191], [5.221, 0.688, 13.913], [9.448, 0.968, 16.478], [8.263, 4.626, 20.043], [0.479, 10.474, 16.658], [6.494, 4.156, 12.914], [10.176, 8.863, 15.899]]}, "run_times": ["melt and quench of 2 cells with the learned potential PET-MAD, 64 runs (170 atoms): 2,797 to 6,468 s each on 4 vCPUs (AMD EPYC, Intel Xeon).", "r²SCAN relaxation in VASP, 127 runs (170 atoms): 1,144 to 11,300 s each on 16 vCPUs (AMD EPYC, Intel Xeon).", "HSE06 single point in VASP, 4 runs (170 atoms): 1,618 to 2,633 s each on 16 vCPUs (AMD EPYC)."]}